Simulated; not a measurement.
{"formula": "Ag2Cr3TaS8", "space_group": "P1", "property": "band gap", "method": {"name": "HSE06, without phonons or spin–orbit coupling, but for the values that name the coupling", "program": "dft", "known_error": "In our tests on 44 magnetic insulators of 3d metals, HSE06 missed the measured gap, mostly an edge of absorption, by 0.7 eV on average, and was usually too wide."}, "notes": ["Whether the gap is direct is judged in the zone of the magnetic cell, which is twice as large as the crystal's primitive cell and folds its bands.", "HSE06 can open a false gap in a magnetic chalcogenide, pnictide or intermetallic compound of V, Cr, Fe, Co or Ni that is really a metal, or make a real gap far too wide: in one of our tests three times the measured one.", "That is with the moments along c, and is only an estimate, since a magnet's band edges may be other states in the two methods.", "The remaining notes are on the crystal's structure and ground state.", "r²SCAN can choose the wrong magnetic order, or give one to a crystal that really has none."], "caution": "The crystal's structure or ground state is in some doubt; see the notes after the results.", "structure": {"cell": {"a": 6.041, "b": 6.917, "c": 14.213, "alpha": 81.85, "beta": 86.33, "gamma": 89.64}, "sites": [["Ag", "1a", 0, 0, 0], ["Ag", "1a", 0.0706, 0.5586, 0.9934], ["Ag", "1a", 0.261, 0.8798, 0.479], ["Ag", "1a", 0.7626, 0.6725, 0.4789], ["Cr", "1a", 0.3855, 0.6013, 0.7364], ["Cr", "1a", 0.4749, 0.7097, 0.2203], ["Cr", "1a", 0.8823, 0.861, 0.7361], ["Cr", "1a", 0.8913, 0.3488, 0.7357], ["Cr", "1a", 0.9662, -0.0295, 0.2211], ["Cr", "1a", 0.9756, 0.4557, 0.2231], ["Ta", "1a", 0.4293, 0.1238, 0.7385], ["Ta", "1a", 0.5033, 0.2367, 0.2201], ["S", "1a", 0.0361, 0.5784, 0.8257], ["S", "1a", 0.0472, 0.0767, 0.8298], ["S", "1a", 0.152, 0.7376, 0.1306], ["S", "1a", 0.1601, 0.2438, 0.1226], ["S", "1a", 0.233, 0.8788, 0.6454], ["S", "1a", 0.2328, 0.3808, 0.64], ["S", "1a", 0.2889, 0.4353, 0.3187], ["S", "1a", 0.2916, 0.9348, 0.3105], ["S", "1a", 0.5386, 0.8237, 0.8334], ["S", "1a", 0.5504, 0.331, 0.8404], ["S", "1a", 0.6501, -0.0109, 0.1232], ["S", "1a", 0.6646, 0.4994, 0.117], ["S", "1a", 0.734, 0.6318, 0.6464], ["S", "1a", 0.7434, 0.1374, 0.6313], ["S", "1a", 0.7926, 0.6893, 0.3114], ["S", "1a", 0.7933, 0.1841, 0.3251]], "relaxed_in": "r²SCAN", "starting_structure": "a calculated one from the Alexandria database"}, "values": {"band_gap_eV": 1.53, "gap_type": "indirect, but nearly direct", "least_direct_gap_eV": 1.54, "band_gap_with_spin_orbit_eV": 1.47}, "ground_state": {"method": "r²SCAN", "program": "dft", "energy_above_hull_meV_per_atom": 8, "band_gap_eV": 1.03, "band_gap_with_spin_orbit_eV": 0.97, "magnetic_order": "antiferromagnetic"}, "notes_on_the_results": {"notes": ["The gap with spin–orbit coupling is HSE06's, less the 0.06 eV that the coupling takes from the gap in r²SCAN on this structure.", "The remaining notes are on the crystal's structure and ground state.", "The crystal's relaxation moved far from the starting structure.", "The crystal lies 8 meV per atom above another structure of this formula, one from the Materials Project in space group Pmna."]}, "run_times": {"this_property": ["HSE06 single point with band energies (56 atoms, 4 k-points, bands at 2 k-points, spin-polarised): 3.0 min on 32 vCPUs (Intel Xeon).", "PBEsol+U single point (56 atoms, 3 k-points, spin-polarised): 45 s on 4 vCPUs (Intel Xeon).", "HSE06 single point (56 atoms, 4 k-points, spin-polarised): 95 s on 32 vCPUs (Intel Xeon).", "Together these used 2.5 vCPU-hours."]}}